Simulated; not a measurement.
{"formula": "ZrRuIrGa", "space_group": "F-43m", "property": "band gap", "method": {"name": "HSE06, without phonons or spin–orbit coupling, but for the values that name the coupling", "program": "dft"}, "notes": ["The change that spin–orbit coupling makes to the gap is from HSE06 made self-consistent with it."], "caution": "Some of these results are doubtful; see the notes after them.", "structure": {"cell": {"a": 6.285}, "sites": [["Zr", "4a", 0, 0, 0], ["Ru", "4c", 0.25, 0.25, 0.25], ["Ir", "4d", 0.75, 0.75, 0.75], ["Ga", "4b", 0.5, 0.5, 0.5]], "relaxed_in": "r²SCAN", "starting_structure": "a calculated one from the Open Quantum Materials Database"}, "values": {"band_gap_eV": 0.29, "gap_type": "indirect", "valence_top_at": "Γ", "conduction_bottom_at": "X", "least_direct_gap_eV": 0.33, "least_direct_gap_at": "Γ", "band_gap_with_spin_orbit_eV": 0.22, "least_direct_gap_with_spin_orbit_eV": 0.28}, "ground_state": {"method": "r²SCAN", "program": "dft", "energy_above_hull_meV_per_atom": 0, "band_gap_eV": 0.0, "band_gap_with_spin_orbit_eV": 0.0, "magnetic_order": "none"}, "notes_on_the_results": {"notes": ["In so narrow a gap the coupling may have inverted the bands, which this calculation doesn't check.", "The remaining notes are on the crystal's structure and ground state.", "The ground state's bands, in r²SCAN, touch or overlap only slightly, and that functional can close a real gap."], "on_the_method": {"known_error": "In our tests on 13 compounds of Ru, Rh or Os without moments, to which it gave under 2.3 eV, HSE06's gap was always wider than the measured one, by 0.35 eV on average."}}, "run_times": {"this_property": ["HSE06 single point (4 atoms, 6×6×6 k-mesh): 8 s on 16 vCPUs (AMD EPYC).", "HSE06 single point with band energies, 3 runs (4 atoms, 6×6×6 k-mesh, bands at 2 k-points): 15 to 21 s each on 16 vCPUs (AMD EPYC), summing to 52 s.", "HSE06+SOC single point with band energies, 8 runs (4 atoms, 6×6×6 k-mesh): from 95 s (bands at 2 k-points) to 2.5 min (bands at 15 k-points) on 16 vCPUs (AMD EPYC), summing to 17 min.", "Together these used 4.7 vCPU-hours."]}}